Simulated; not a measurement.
{"formula": "CeSF", "space_group": "P4/nmm", "property": "Bader charges", "method": {"name": "r²SCAN, with Bader's analysis of the density", "program": "our DFT code", "known_error": "In our tests on over 100 crystals, our DFT code's and VASP's mean charges of an element differed by 0.01 e in the median, and by about 0.3 e at most, in perchlorates, where our DFT code's match a calculation with all the electrons."}, "notes": ["A Bader charge is not an oxidation state: in a salt it's usually smaller, and in an alloy it also counts how the atoms share the space.", "Our own script averages the atoms' charges, and gives any maximum of the density on a bond between two like atoms of a non-metal or metalloid to those atoms.", "The remaining notes are on the crystal's structure and ground state.", "r²SCAN leaves the 4f electron of trivalent Ce at the Fermi level, which can make an insulator a metal. A partly filled 4f shell has several states in r²SCAN, and a calculation can end in one that is up to 0.1 eV per atom above the lowest.", "Beside the open 4f shell of trivalent Ce, Eu or Yb, the gap in r²SCAN usually opens at the 4f levels, and was 4 to 8 times too narrow in our tests on five oxides.", "r²SCAN can choose the wrong magnetic order, or give one to a crystal that really has none."], "caution": "The crystal's structure or ground state is in some doubt; see the notes after the results.", "structure": {"origin_choice": 2, "cell": {"a": 3.993, "c": 6.96}, "sites": [["Ce", "2c", 0.25, 0.25, 0.2303], ["S", "2c", 0.25, 0.25, 0.6501], ["F", "2a", 0.75, 0.25, 0]], "relaxed_in": "r²SCAN", "starting_structure": "a measured one from the Crystallography Open Database"}, "values": {"mean_charges_e": {"Ce": 2.07, "S": -1.24, "F": -0.83}, "mean_basin_volumes_Å3": {"Ce": 18.0, "S": 25.5, "F": 11.9}}, "ground_state": {"method": "r²SCAN", "program": "our DFT code", "energy_above_hull_meV_per_atom": 0, "magnetic_order": "ferromagnetic", "kind_of_order_is_decided_in_this_method": false}, "notes_on_the_results": {"notes": ["The remaining notes are on the crystal's structure and ground state.", "The magnetic order is undecided, since the lowest states are too close to rank with confidence.", "The gap depends on the order: in r²SCAN and on the same k-points, another state, with opposed spins and no net moment, has a gap that is 0.11 eV wider.", "A distortion to a lower symmetry strains the crystal by up to 0.3%, which is averaged out in the structure that is given."]}, "run_times": {"this_property": ["Our DFT code, r²SCAN single point with Bader charges (6 atoms, 392 k-points, spin-polarised): 2.3 min on 4 vCPUs (AMD EPYC)."]}}